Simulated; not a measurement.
{"formula": "LiNH2SO3", "space_group": "Pca2_1", "property": "elastic stiffness", "method": {"name": "r²SCAN, from the stresses under strains of about 1% with the atoms relaxed, at 0 K", "program": "dft", "known_error": "In our tests of r²SCAN on semiconductors and insulators without moments, the bulk modulus was typically 6% from the measured one (167 crystals), and the shear modulus 4%, mostly too high (57)."}, "notes": ["The constants are the independent ones, in Voigt's notation, with x along a and y in the plane of a and b.", "The first three moduli are a polycrystal's, as Hill's means of Reuss's and Voigt's bounds, and they give the sound speeds and the Debye temperature. The hydrostatic bulk modulus is a single crystal's, in the limit of zero pressure. The minimum conductivity is Cahill's estimate of what vibrations alone would carry in the same solid fully disordered, at high temperature, and isn't the crystal's.", "An elastically stable crystal can still have unstable vibrations.", "The remaining notes are on the crystal's structure and ground state.", "The gap in r²SCAN is typically 20 to 30% too narrow, by our tests."], "structure": {"cell": {"a": 16.31, "b": 5.026, "c": 8.28}, "sites": [["Li", "4a", 0.0932, 0.0584, 0], ["Li", "4a", 0.1559, 0.5495, 0.2062], ["N", "4a", 0.087, 0.4756, 0.7105], ["N", "4a", 0.1663, 0.9859, 0.4907], ["H", "4a", 0.0305, 0.5165, 0.7575], ["H", "4a", 0.0944, 0.5701, 0.6026], ["H", "4a", 0.159, 0.0808, 0.5984], ["H", "4a", 0.2219, 0.0247, 0.4402], ["S", "4a", 0.0909, 0.051, 0.3674], ["S", "4a", 0.1597, 0.5591, 0.8366], ["O", "4a", 0.0191, 0.9409, 0.446], ["O", "4a", 0.0821, 0.3371, 0.3359], ["O", "4a", 0.1144, 0.9116, 0.2176], ["O", "4a", 0.1372, 0.4186, 0.9865], ["O", "4a", 0.1621, 0.8471, 0.8638], ["O", "4a", 0.2347, 0.4606, 0.7636]], "relaxed_in": "r²SCAN", "starting_structure": "a measured one from the Crystallography Open Database"}, "values": {"bulk_modulus_GPa": 15.1, "shear_modulus_GPa": 14.0, "young_modulus_GPa": 32.1, "poisson_ratio": 0.15, "elastically_stable": true, "elastic_constants_GPa": {"C11": 46.2, "C12": 2.8, "C13": -1.4, "C22": 37.8, "C23": 2.0, "C33": 45.1, "C44": 15.5, "C55": 9.4, "C66": 8.6}, "density_g_per_cm3": 2.02, "hydrostatic_bulk_modulus_GPa": 15.1, "bulk_modulus_bounds_GPa": [15.1, 15.1], "shear_modulus_bounds_GPa": [13.0, 15.1], "universal_anisotropy_index": 0.81, "bulk_over_shear_modulus": 1.08, "young_moduli_along_x_y_z_GPa": [45.9, 37.5, 44.9], "linear_compressibilities_along_x_y_z_per_TPa": [20.9, 23.8, 21.8], "longitudinal_sound_speed_km_per_s": 4.09, "transverse_sound_speed_km_per_s": 2.64, "mean_sound_speed_km_per_s": 2.9, "debye_temperature_K": 392, "minimum_lattice_thermal_conductivity_W_per_m_K": 1.1}, "ground_state": {"method": "r²SCAN", "program": "dft", "energy_above_hull_meV_per_atom": 78, "magnetic_order": "none"}, "run_times": {"this_property": ["r²SCAN relaxation in a fixed cell for the elastic constants, 7 runs (64 atoms, 30 k-points): from 50 s (5 steps) to 3.1 min (7 steps) on 16 vCPUs, summing to 15 min."]}}